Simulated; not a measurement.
{"series": "Binding of C₉H₆NO⁻, to give M(II) with 1 × 8-hydroxyquinolinate, at a net charge of +1", "what_changes": "the element M", "about": "These values are gathered from the members' own records, and the series may have further members that aren't given here. A pair of members is compared in the methods that have both. The methods disagree on it if two put it in opposite orders, each by more than any stated margin, and it's otherwise too close to tell if one is within that margin. Signs are counted likewise. A percentage is null where the mean size is within the margin. Agreement between methods doesn't show that they're right.", "quantities": [{"quantity": "log₁₀ K of binding, with 12 outer waters", "methods_and_checks": ["Single points in def2-TZVPD and SMD water, with any CCSD(T) in a local approximation (DLPNO) and near its basis limit, on B3LYP-D4's structures and vibrations of the lowest forms that a learned potential proposed, at 25 °C. Any CCSD(T) has ωB97M-V's outer waters. All methods share their arrangements, which scatter by about 6 kJ/mol a solute, so small differences between members may be chance. Against 553 binding constants that were measured, or follow from measured constants, ωB97M-V's values with 12 outer waters were 2.5 powers of ten off on average (50% of their mean size), with a mean error of +1.8. The other methods' average misses were: PBE0-D3(BJ) 3.3, r²SCAN-D4 2.9, CCSD(T) 2.5 (on 131). Between like-charged cases that differ only in the ion or the ligand, the 2741 changes were off by 67% of their measured mean size, and 92% of the 1754 of a power of ten or more had the right sign. Within one oxidation state, the 2708 changes were off by 67% of their measured mean size, and 92% of the 1736 of a power of ten or more had the right sign. The check of ωB97M-V, whose marks were 2 powers of ten, 50% and 85%, was missed."], "members": [{"member": "Co", "note": "[Co(H₂O)₆]²⁺ + C₉H₆NO⁻ ⇌ [Co(C₉H₆NO)(H₂O)₄]⁺ + 2 H₂O.", "ωB97M-V": 12.3, "PBE0-D3(BJ)": 13.7, "r²SCAN-D4": 13.0}, {"member": "Ni", "note": "[Ni(H₂O)₆]²⁺ + C₉H₆NO⁻ ⇌ [Ni(C₉H₆NO)(H₂O)₄]⁺ + 2 H₂O.", "ωB97M-V": 13.3, "PBE0-D3(BJ)": 14.9, "r²SCAN-D4": 13.6}, {"member": "Cu", "note": "[Cu(H₂O)₆]²⁺ + C₉H₆NO⁻ ⇌ [Cu(C₉H₆NO)(H₂O)₃]⁺ + 3 H₂O.", "ωB97M-V": 14.3, "PBE0-D3(BJ)": 15.7, "r²SCAN-D4": 14.5}], "agreement": {"margin": 0.5, "all methods": {"on_each_member's_sign": {"agree": 3, "disagree": 0}, "on_each_pair's_order": {"agree": 3, "disagree": 0}}, "PBE0-D3(BJ) against ωB97M-V": {"on_each_member's_sign": {"agree": 3, "disagree": 0}, "on_each_pair's_order": {"agree": 3, "disagree": 0}, "mean_difference": 1.47, "mean_absolute_difference_as_percent_of_the_mean_size": 11.0, "mean_absolute_difference_in_changes_between_members_as_percent_of_their_mean_size": 10.0}, "r²SCAN-D4 against ωB97M-V": {"on_each_member's_sign": {"agree": 3, "disagree": 0}, "on_each_pair's_order": {"agree": 3, "disagree": 0}, "mean_difference": 0.4, "mean_absolute_difference_as_percent_of_the_mean_size": 3.0, "mean_absolute_difference_in_changes_between_members_as_percent_of_their_mean_size": 25.0}}}, {"quantity": "log₁₀ K of binding, with no outer waters", "methods_and_checks": ["Single points in def2-TZVPD and SMD water, with any CCSD(T) in a local approximation (DLPNO) and near its basis limit, on B3LYP-D4's structures and vibrations of the lowest forms that a learned potential proposed, at 25 °C. Each species' form was chosen by ωB97M-V, allowing for outer waters, and so needn't be its lowest without them, or in another method. Against 553 binding constants that were measured, or follow from measured constants, ωB97M-V's values with no outer waters were 9.3 powers of ten off on average (185% of their mean size), with a mean error of +9.3. The other methods' average misses were: PBE0-D3(BJ) 10.0, r²SCAN-D4 10.1, LC-ωPBE-D3(BJ) 10.4, CCSD(T) 9.1 (on 188). Between like-charged cases that differ only in the ion or the ligand, the 2741 changes were off by 121% of their measured mean size, and 93% of the 1754 of a power of ten or more had the right sign. Within one oxidation state, the 2708 changes were off by 120% of their measured mean size, and 93% of the 1736 of a power of ten or more had the right sign. The check of ωB97M-V, whose marks were 2 powers of ten, 50% and 85%, was missed."], "members": [{"member": "Co", "note": "[Co(H₂O)₆]²⁺ + C₉H₆NO⁻ ⇌ [Co(C₉H₆NO)(H₂O)₄]⁺ + 2 H₂O.", "ωB97M-V": 16.7, "PBE0-D3(BJ)": 17.4, "r²SCAN-D4": 17.5, "LC-ωPBE-D3(BJ)": 18.7}, {"member": "Ni", "note": "[Ni(H₂O)₆]²⁺ + C₉H₆NO⁻ ⇌ [Ni(C₉H₆NO)(H₂O)₄]⁺ + 2 H₂O.", "ωB97M-V": 18.4, "PBE0-D3(BJ)": 18.9, "r²SCAN-D4": 19.1, "LC-ωPBE-D3(BJ)": 20.4}, {"member": "Cu", "note": "[Cu(H₂O)₆]²⁺ + C₉H₆NO⁻ ⇌ [Cu(C₉H₆NO)(H₂O)₄]⁺ + 2 H₂O.", "ωB97M-V": 22.6, "PBE0-D3(BJ)": 23.5, "r²SCAN-D4": 24.1, "LC-ωPBE-D3(BJ)": 25.4}], "agreement": {"margin": 0.5, "all methods": {"on_each_member's_sign": {"agree": 3, "disagree": 0}, "on_each_pair's_order": {"agree": 3, "disagree": 0}}, "PBE0-D3(BJ) against ωB97M-V": {"on_each_member's_sign": {"agree": 3, "disagree": 0}, "on_each_pair's_order": {"agree": 3, "disagree": 0}, "mean_difference": 0.7, "mean_absolute_difference_as_percent_of_the_mean_size": 3.6, "mean_absolute_difference_in_changes_between_members_as_percent_of_their_mean_size": 6.8}, "r²SCAN-D4 against ωB97M-V": {"on_each_member's_sign": {"agree": 3, "disagree": 0}, "on_each_pair's_order": {"agree": 3, "disagree": 0}, "mean_difference": 1.0, "mean_absolute_difference_as_percent_of_the_mean_size": 5.2, "mean_absolute_difference_in_changes_between_members_as_percent_of_their_mean_size": 13.6}, "LC-ωPBE-D3(BJ) against ωB97M-V": {"on_each_member's_sign": {"agree": 3, "disagree": 0}, "on_each_pair's_order": {"agree": 3, "disagree": 0}, "mean_difference": 2.27, "mean_absolute_difference_as_percent_of_the_mean_size": 11.8, "mean_absolute_difference_in_changes_between_members_as_percent_of_their_mean_size": 13.6}}}, {"quantity": "the product's shortest bond from the centre to that ligand, in Å", "methods_and_checks": ["B3LYP-D4 in C-PCM water, with no outer waters. Each species' form was chosen by ωB97M-V, allowing for outer waters, and so needn't be its lowest without them, or in another method."], "members": [{"member": "Co", "note": "In [Co(C₉H₆NO)(H₂O)₄]⁺.", "B3LYP-D4": 2.029}, {"member": "Ni", "note": "In [Ni(C₉H₆NO)(H₂O)₄]⁺.", "B3LYP-D4": 2.018}, {"member": "Cu", "note": "In [Cu(C₉H₆NO)(H₂O)₄]⁺.", "B3LYP-D4": 1.955}]}]}